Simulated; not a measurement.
{"series": "The size of vanadium on a site of Ti in metals", "what_changes": "the host", "about": "These values are gathered from the members' own records, and the series may have further members that aren't given here. A pair of members is compared in the methods that have both. The methods disagree on it if two put it in opposite orders, each by more than any stated margin, and it's otherwise too close to tell if one is within that margin. Signs are counted likewise. A percentage is null where the mean size is within the margin. Agreement between methods doesn't show that they're right.", "quantities": [{"quantity": "the relaxation volume, in Å³", "methods_and_checks": ["Plane-wave PAW DFT, from supercells' stresses, with each method on its own lattice. On about 4×4×4 k-points the main method (PBEsol, or RPBE in Fe, Co and Ni) missed 63 measured volumes of solutes and vacancies in elemental metals by just over 25% of their mean size on average, with every clear sign right, which narrowly fails a mark that was set beforehand. It was worst in iron and for both vacancies that were checked, whose contractions came out about twice the measured ones. No compound was checked. The series' departures from straight lines depend on the k-mesh, and are unsure."], "members": [{"member": "C54 TiSi2", "PBEsol": -4.4, "r²SCAN": -4.8, "RPBE": -4.7}, {"member": "rock-salt TiC", "PBEsol": -2.7, "r²SCAN": -2.9, "RPBE": -2.9}, {"member": "rock-salt TiN", "PBEsol": -1.7, "r²SCAN": -0.8, "RPBE": -1.4}], "agreement": {"margin": 0.7, "all methods": {"on_each_member's_sign": {"agree": 3, "disagree": 0}, "on_each_pair's_order": {"agree": 3, "disagree": 0}}, "r²SCAN against PBEsol": {"on_each_member's_sign": {"agree": 3, "disagree": 0}, "on_each_pair's_order": {"agree": 3, "disagree": 0}, "mean_difference": 0.1, "mean_absolute_difference_as_percent_of_the_mean_size": 17.0, "mean_absolute_difference_in_changes_between_members_as_percent_of_their_mean_size": 48.1}, "RPBE against PBEsol": {"on_each_member's_sign": {"agree": 3, "disagree": 0}, "on_each_pair's_order": {"agree": 3, "disagree": 0}, "mean_difference": -0.0667, "mean_absolute_difference_as_percent_of_the_mean_size": 9.1, "mean_absolute_difference_in_changes_between_members_as_percent_of_their_mean_size": 22.2}}}]}